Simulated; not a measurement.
{"formula": "HfTi2Ni2Pd2As4", "space_group": "Pm", "property": "band gap", "method": {"name": "HSE06, without phonons or spin–orbit coupling, but for the values that name the coupling", "program": "dft", "known_error": "In our tests HSE06 closed several narrow gaps, of up to 0.3 eV, and an optical one of 0.75 eV. A zero can also be false where the real crystal has a lower symmetry."}, "values": {"band_gap_eV": 0.0, "band_gap_with_spin_orbit_eV": 0.0}, "structure": {"cell": {"a": 6.274, "b": 3.761, "c": 7.428, "beta": 91.42}, "sites": [["Hf", "1a", 0, 0, 0], ["Ti", "1b", 0.0728, 0.5, 0.3677], ["Ti", "1b", 0.5677, 0.5, 0.497], ["Ni", "1a", 0.3964, 0, 0.2423], ["Ni", "1b", 0.6815, 0.5, 0.128], ["Pd", "1a", 0.8856, 0, 0.625], ["Pd", "1b", 0.1766, 0.5, 0.7517], ["As", "1a", 0.2977, 0, 0.5458], ["As", "1a", 0.7739, 0, 0.3035], ["As", "1b", 0.3035, 0.5, 0.075], ["As", "1b", 0.7357, 0.5, 0.8161]], "relaxed_in": "r²SCAN", "starting_structure": "a calculated one from the Open Quantum Materials Database"}, "ground_state": {"method": "r²SCAN", "program": "dft", "energy_above_hull_meV_per_atom": 16, "band_gap_eV": 0.0, "band_gap_with_spin_orbit_eV": 0.0, "magnetic_order": "none"}, "notes_on_the_results": {"notes": ["The valence and conduction bands overlap, by at least 0.49 eV.", "When HSE06 is made self-consistent with spin–orbit coupling, any gap is still under 0.05 eV."]}, "run_times": {"this_property": ["HSE06 single point with band energies (11 atoms, 105 k-points, bands at 15 k-points): 62 s on 16 vCPUs (AMD EPYC).", "HSE06+SOC single point with band energies (11 atoms, 105 k-points, bands at 3 k-points): 4.7 min on 32 vCPUs (AMD EPYC).", "Together these used 2.8 vCPU-hours."]}}